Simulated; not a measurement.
{"formula": "SrTiOsO6", "space_group": "C2", "property": "electric field gradients and quadrupole couplings", "method": {"name": "r²SCAN", "program": "dft", "known_error": "In our tests on 74 crystals, none a known magnet or with a U, 83 quadrupole couplings lay typically 10% from the measured ones, but small ones can be far off, and in four salts with nearly degenerate d orbitals Fe's Mössbauer splittings were mostly 1.6 to 3 times too large."}, "notes": ["The gradients are for atoms at rest. Vzz is the tensor's principal value of largest size. A coupling is the size of eQVzz/h, for the isotope's tabulated quadrupole moment Q (Stone, IAEA, INDC(NDS)-0833, 2021). A site's number counts its element's sites in the structure's order. The gradients are calculated with harder PAW data than usual, which can change the gradients at elements other than Os by about a tenth.", "Spin–orbit coupling is left out, which can move the gradients at and beside Os. In our tests it moved some heavy elements' by next to nothing, and Bi's in Bi₂Se₃ by over half.", "The gradients are those of the magnetic state, whose order, uneven filling of the orbitals or slight distortion can give a site a gradient or an asymmetry that the structure's symmetry forbids. Where it makes a site's atoms differ, the largest is given. An NQR line leaves out the hyperfine field of that order, which would split it.", "The remaining notes are on the crystal's structure and ground state.", "The magnetic orders were compared without spin–orbit coupling, which is strong on Os, and can change which is lowest.", "r²SCAN can choose the wrong magnetic order, or give one to a crystal that really has none."], "caution": "Some of these results are doubtful; see the notes after them.", "structure": {"cell": {"a": 11.852, "b": 8.959, "c": 5.174, "beta": 115.56}, "sites": [["Sr", "2a", 0, 0, 0], ["Sr", "2b", 0, 0.4876, 0.5], ["Ti", "4c", 0.2306, 0.8296, 0.7146], ["Os", "4c", 0.2486, 0.1629, 0.764], ["O", "4c", 0.1443, 0.9992, 0.5215], ["O", "4c", 0.1473, 0.6797, 0.4551], ["O", "4c", 0.149, 0.8117, 0.962], ["O", "4c", 0.1497, 0.1897, 0.9524], ["O", "4c", 0.1507, 0.5046, 0.0423], ["O", "4c", 0.1553, 0.3033, 0.4689]], "relaxed_in": "r²SCAN", "starting_structure": "a calculated one, made by putting other elements into a structure from the Materials Project or the Crystallography Open Database and relaxing it with the learned potential PET-OMat"}, "values": {"sites": {"Sr1": {"Vzz_1e21_V_per_m2": -3.74, "asymmetry": 0.32, "isotope": "87Sr", "quadrupole_coupling_size_MHz": 27.6, "highest_NQR_line_MHz": 4.56}, "Sr2": {"Vzz_1e21_V_per_m2": -4.27, "asymmetry": 0.56, "isotope": "87Sr", "quadrupole_coupling_size_MHz": 31.5, "highest_NQR_line_MHz": 5.12}, "Ti": {"Vzz_1e21_V_per_m2": -2.62, "asymmetry": 0.97, "isotope": "49Ti", "quadrupole_coupling_size_MHz": 15.7, "highest_NQR_line_MHz": 3.01}, "O1": {"Vzz_1e21_V_per_m2": 5.1, "asymmetry": 0.22, "isotope": "17O", "quadrupole_coupling_size_MHz": 3.16, "highest_NQR_line_MHz": 0.938}, "O2": {"Vzz_1e21_V_per_m2": 4.55, "asymmetry": 0.28, "isotope": "17O", "quadrupole_coupling_size_MHz": 2.82, "highest_NQR_line_MHz": 0.832}, "O3": {"Vzz_1e21_V_per_m2": 5.33, "asymmetry": 0.18, "isotope": "17O", "quadrupole_coupling_size_MHz": 3.3, "highest_NQR_line_MHz": 0.984}, "O4": {"Vzz_1e21_V_per_m2": -4.76, "asymmetry": 0.47, "isotope": "17O", "quadrupole_coupling_size_MHz": 2.94, "highest_NQR_line_MHz": 0.849}, "O5": {"Vzz_1e21_V_per_m2": 5.86, "asymmetry": 0.73, "isotope": "17O", "quadrupole_coupling_size_MHz": 3.63, "highest_NQR_line_MHz": 1.0}, "O6": {"Vzz_1e21_V_per_m2": 5.41, "asymmetry": 0.48, "isotope": "17O", "quadrupole_coupling_size_MHz": 3.35, "highest_NQR_line_MHz": 0.964}}}, "ground_state": {"method": "r²SCAN", "program": "dft", "energy_above_hull_meV_per_atom": 24, "magnetic_order": "antiferromagnetic", "kind_of_order_is_decided_in_this_method": false}, "notes_on_the_results": {"notes": ["By Löwdin's projections, Os's d orbitals hold 5.56 electrons, and dxy + dx²−y² − (dxz + dyz)/2 − dz² is +0.18, with z along the axis of Vzz. These counts move charge from anions to cations, so they compare only between sites with like neighbours, and to about 0.03 electron. A positive imbalance makes Vzz more positive, but uneven p orbitals, which aren't counted, often outweigh it.", "Where the asymmetry is near 1, Vzz's sign and axis say little.", "The remaining notes are on the crystal's structure and ground state.", "The crystal's relaxation began in space group P312 with 9 atoms in the primitive cell, and didn't keep that symmetry.", "The magnetic order is undecided, since the lowest states are too close to rank with confidence.", "The gap depends on the order: in r²SCAN and on the same k-points, another state, with a net moment of 2.0 μB per formula unit, has a gap that is 0.17 eV narrower.", "Against the structure on which the magnetic orders were first compared, the lowest one's relaxation shifts atoms by up to 0.22 Å.", "Without a U, the gap in r²SCAN of a compound with moments on an open d shell can be several times too narrow."]}, "run_times": {"this_property": ["r²SCAN single point with electric field gradients (36 atoms, 75 k-points, spin-polarised, 800 eV cutoff): 2.3 min on 16 vCPUs (Intel Xeon).", "r²SCAN single point (36 atoms, 75 k-points, spin-polarised): 1.7 min on 16 vCPUs (Intel Xeon).", "Together these used 64 vCPU-minutes."]}}